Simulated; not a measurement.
{"formula": "Sr2CaMoO6", "space_group": "Pmmn", "property": "refractive index and optical absorption", "method": {"name": "r²SCAN by independent particles, moved to HSE06's gap, without excitons, local fields, phonons or spin–orbit coupling", "program": "dft", "known_error": "In our tests on 54 crystals with direct gaps over 1.2 eV, it missed the refractive index measured below the gap by 3% on average, while Abbe numbers were about a quarter too high, and absorption near the edge was often only half the measured."}, "notes": ["The onsets share the error of HSE06's gap. In our tests on 25 oxides of early transition metals to which it gave 2 to 4 eV, HSE06 missed the measured gap, mostly an edge of absorption, by 0.4 eV on average, and was usually too wide.", "The remaining notes are on the crystal's structure and ground state.", "A real form can lie above another if it is made at high pressure or temperature. DFT can also misrank two forms, as r²SCAN puts rutile above anatase, and hcp Co above bcc.", "The gap in r²SCAN is typically 20 to 30% too narrow, by our tests."], "values": {"refractive_index_at_long_wavelengths": 2.08, "electronic_permittivity": 4.33, "refractive_index_at_589_nm": 2.16, "refractive_index_at_589_nm_by_polarisation": {"along a": 2.17, "along b": 2.16, "along c": 2.14}, "birefringence_at_long_wavelengths": 0.029, "birefringence_at_589_nm": 0.037, "abbe_number": 18, "onset_of_direct_absorption_at_1_per_μm_eV": 3.66, "onset_above_band_gap_eV": 0.27, "onset_of_direct_absorption_at_10_per_μm_eV": 4.1, "direct_absorption_at_589_nm_per_μm": 0, "efficiency_of_an_ideal_solar_cell_0.5_μm_thick_by_direct_absorption_percent": 0.7}, "structure": {"origin_choice": 2, "cell": {"a": 5.759, "b": 8.22, "c": 6.008}, "sites": [["Sr", "4e", 0.25, 0.0132, 0.2032], ["Ca", "2a", 0.25, 0.25, 0.7278], ["Mo", "2b", 0.25, 0.75, 0.7587], ["O", "4e", 0.25, 0.5188, 0.7787], ["O", "4f", 0.5058, 0.25, 0.4443], ["O", "4f", 0.5202, 0.25, 0.9976]], "relaxed_in": "r²SCAN", "starting_structure": "a calculated one from the Materials Project"}, "ground_state": {"method": "r²SCAN", "program": "dft", "energy_above_hull_meV_per_atom": 63, "magnetic_order": "none"}, "notes_on_the_results": {"notes": ["Every transition is moved up by 0.98 eV, which makes the least direct gap 3.51 eV, as in HSE06. The band gap in HSE06 is 3.40 eV, and without phonons nothing is absorbed between the two.", "The transition across r²SCAN's least direct gap, at Γ, is forbidden or nearly so: its Kane energy 2|p|²/m is under 0.01 eV. The first transition at that point whose mean Kane energy is 1 eV or more lies 1.26 eV higher.", "Some polarisation reaches 1 per μm at 3.59 eV, and at 3.87 eV all of them do, a spread of 0.28 eV. By axis, it is first reached at 3.59 eV along a, 3.78 eV along b and 3.87 eV along c.", "Up to 11 eV, the mean ε₂, smoothed, has peaks of 7.0 at 5.1 eV and 7.0 at 9.2 eV.", "The remaining notes are on the crystal's structure and ground state.", "The crystal's relaxation began in space group Pmm2 with 20 atoms in the primitive cell, and ended within 0.03 Å of the higher symmetry of space group Pmmn.", "The crystal lies 63 meV per atom above another structure of this formula, a measured one (COD 1536764) in space group P2_1/c."]}, "run_times": {"this_property": ["HSE06 single point with band energies (20 atoms, 32 k-points, bands at 2 k-points): 41 s on 16 vCPUs (AMD EPYC).", "r²SCAN single point with independent-particle optics, 2 runs (20 atoms, 72 k-points): 37 s (1 k-point for the optics, 72 empty bands) and 14 min (101 empty bands) on 4 vCPUs (AMD EPYC).", "Together these used 68 vCPU-minutes."]}}